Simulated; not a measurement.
{"formula": "Fr5AuH4", "space_group": "Immm", "property": "electric field gradients and quadrupole couplings", "method": {"name": "r²SCAN+rVV10", "program": "dft", "known_error": "These runs use's own PAW data, which differ from the ground state's."}, "notes": ["The gradients are for atoms at rest. Vzz is the tensor's principal value of largest size. A coupling is the size of eQVzz/h, for the isotope's tabulated quadrupole moment Q (Stone, IAEA, INDC(NDS)-0833, 2021). A site's number counts its element's sites in the structure's order.", "Spin–orbit coupling is left out, which can move the gradients at and beside Au. In our tests it moved some heavy elements' by next to nothing, and Bi's in Bi₂Se₃ by over half.", "We haven't compared a gradient at Fr1, Fr2 and Fr3 with measurement, so the known error doesn't cover it.", "Our tests had no ²H.", "The remaining notes are on the crystal's structure and ground state.", "Nearly all the compounds of Fr from which the hull is built are copies of like elements' compounds, so a missing competing phase is likelier than usual.", "The gap in r²SCAN+rVV10 is typically 20 to 30% too narrow, by our tests."], "structure": {"cell": {"a": 4.598, "b": 6.715, "c": 23.468}, "sites": [["Fr", "2a", 0, 0, 0], ["Fr", "4i", 0, 0, 0.1971], ["Fr", "4i", 0, 0, 0.3841], ["Au", "2d", 0.5, 0, 0.5], ["H", "4j", 0.5, 0, 0.103], ["H", "4j", 0.5, 0, 0.2931]], "relaxed_in": "r²SCAN+rVV10", "starting_structure": "a guess, made by putting other elements into another crystal's structure, with its cell estimated from like compounds, by learned potentials and a fit to DFT's volumes"}, "values": {"sites": {"Fr1": {"Vzz_1e21_V_per_m2": 4.49, "asymmetry": 0.1}, "Fr2": {"Vzz_1e21_V_per_m2": 9.82, "asymmetry": 0.34}, "Fr3": {"Vzz_1e21_V_per_m2": -3.79, "asymmetry": 0.09}, "Au": {"Vzz_1e21_V_per_m2": 2.24, "asymmetry": 0.2, "Vzz_axis": "along c", "isotope": "197Au", "quadrupole_coupling_size_MHz": 29.6, "highest_NQR_line_MHz": 14.9}, "H1": {"Vzz_1e21_V_per_m2": -0.018, "asymmetry": 0.02, "isotope": "2H", "quadrupole_coupling_size_MHz": 0.0012, "highest_NQR_line_MHz": 0.0009}, "H2": {"Vzz_1e21_V_per_m2": -0.028, "asymmetry": 0.44, "isotope": "2H", "quadrupole_coupling_size_MHz": 0.0019, "highest_NQR_line_MHz": 0.0017}}}, "ground_state": {"method": "r²SCAN+rVV10", "program": "dft", "energy_above_hull_meV_per_atom": 40, "magnetic_order": "none"}, "notes_on_the_results": {"notes": ["By Löwdin's projections in the DFT code, Au's d orbitals hold 9.95 electrons, and dxy + dx²−y² − (dxz + dyz)/2 − dz² is 0.00, with z along the axis of Vzz. These counts move charge from anions to cations, so they compare only between sites with like neighbours, and to about 0.03 electron. A positive imbalance makes Vzz more positive, but uneven p orbitals, which aren't counted, often outweigh it.", "The gradient at Au is less sure than the known error says. Those of linear gold(I) were 11 to 38% too small, and those of square-planar gold(III) up to 1.9 mm/s off, most of all where the measured one is near zero."]}, "run_times": {"this_property": ["r²SCAN+rVV10 single point with electric field gradients (10 atoms, 120 k-points): 16 s on 4 vCPUs (Intel Xeon).", "r²SCAN+rVV10 single point (10 atoms, 120 k-points): 70 s on 4 vCPUs (Intel Xeon).", "Together these used 5.7 vCPU-minutes."]}}